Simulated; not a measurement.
{"formula": "CuPtF6", "space_group": "P-1", "property": "infrared spectrum", "method": {"name": "r²SCAN, from the harmonic vibrations at Γ and the Born charges, with those charges from Berry phases, and with the electronic permittivity in HSE06", "program": "dft", "known_error": "In our tests of r²SCAN on 200 measured infrared and Raman lines of 41 crystals, half of the frequencies were within 1.6% and nine in ten within 7%, soft ones worst, but no intensity was compared with a measurement; none of those tests was on a magnet."}, "notes": ["In our tests HSE06's electronic permittivity was 5% below the measured one in MnO, and 7 to 25% below PBEsol+U's in four oxides.", "By symmetry, the optical modes are 9Ag, seen in Raman spectra alone; and 12Au, seen in infrared spectra alone.", "Only a few kinds of bond are examined in naming a mode's motion, so it may also stretch others.", "The lines are at their harmonic, transverse frequencies. Stability away from Γ wasn't calculated. Intensities are areas, averaged over directions and for a mole of the formula as it's written. A relative one has the largest as 100, and is null where symmetry forbids the line. Only the main shares of the kinetic energy are given.", "The values leave out spin–orbit coupling.", "The remaining notes are on the crystal's structure and ground state.", "A measured crystal that otherwise matches it is reported with a distortion to a lower symmetry, which the calculated one lacks.", "r²SCAN can choose the wrong magnetic order, or give one to a crystal that really has none."], "caution": "Some of these results are doubtful; see the notes after them.", "values": {"infrared_active_lines": 12, "strongest_line_cm-1": 562, "its_intensity_km_per_mol": 569, "total_intensity_km_per_mol": 1887, "highest_polar_longitudinal_frequency_cm-1": 654, "lines": [{"frequency_cm-1": 124, "symmetry": "Ag", "relative_intensity": null, "raman_active": true, "kinetic_energy": "F 100%"}, {"frequency_cm-1": 158, "symmetry": "Ag", "relative_intensity": null, "raman_active": true, "kinetic_energy": "F 100%"}, {"frequency_cm-1": 177, "symmetry": "Au", "relative_intensity": 11, "raman_active": false, "kinetic_energy": "Cu 61%, F 28%"}, {"frequency_cm-1": 187, "symmetry": "Au", "relative_intensity": 16, "raman_active": false, "kinetic_energy": "Cu 67%, F 20%"}, {"frequency_cm-1": 210, "symmetry": "Au", "relative_intensity": 8, "raman_active": false, "kinetic_energy": "F 57%, Cu 40%"}, {"frequency_cm-1": 220, "symmetry": "Au", "relative_intensity": 0, "raman_active": false, "kinetic_energy": "F 78%"}, {"frequency_cm-1": 222, "symmetry": "Ag", "relative_intensity": null, "raman_active": true, "kinetic_energy": "F 100%"}, {"frequency_cm-1": 225, "symmetry": "Au", "relative_intensity": 3, "raman_active": false, "kinetic_energy": "F 68%, Cu 20%"}, {"frequency_cm-1": 232, "symmetry": "Ag", "relative_intensity": null, "raman_active": true, "kinetic_energy": "F 100%"}, {"frequency_cm-1": 242, "symmetry": "Ag", "relative_intensity": null, "raman_active": true, "kinetic_energy": "F 100%"}, {"frequency_cm-1": 252, "symmetry": "Au", "relative_intensity": 0, "raman_active": false, "kinetic_energy": "F 72%, Pt 24%"}, {"frequency_cm-1": 301, "symmetry": "Ag", "relative_intensity": null, "raman_active": true, "kinetic_energy": "F 100%"}, {"frequency_cm-1": 320, "symmetry": "Au", "relative_intensity": 6, "raman_active": false, "kinetic_energy": "F 79%", "motion": "stretches Cu–F"}, {"frequency_cm-1": 328, "symmetry": "Au", "relative_intensity": 7, "raman_active": false, "kinetic_energy": "F 81%", "motion": "stretches Cu–F"}, {"frequency_cm-1": 414, "symmetry": "Au", "relative_intensity": 8, "raman_active": false, "kinetic_energy": "F 70%, Cu 22%", "motion": "stretches Cu–F"}, {"frequency_cm-1": 539, "symmetry": "Ag", "relative_intensity": null, "raman_active": true, "kinetic_energy": "F 100%", "motion": "stretches Pt–F"}, {"frequency_cm-1": 559, "symmetry": "Au", "relative_intensity": 81, "raman_active": false, "kinetic_energy": "F 85%, Pt 15%", "motion": "stretches Pt–F"}, {"frequency_cm-1": 562, "symmetry": "Au", "relative_intensity": 100, "raman_active": false, "kinetic_energy": "F 84%, Pt 15%", "motion": "stretches Pt–F"}, {"frequency_cm-1": 565, "symmetry": "Au", "relative_intensity": 91, "raman_active": false, "kinetic_energy": "F 87%", "motion": "stretches Pt–F"}, {"frequency_cm-1": 569, "symmetry": "Ag", "relative_intensity": null, "raman_active": true, "kinetic_energy": "F 100%", "motion": "stretches Pt–F"}, {"frequency_cm-1": 590, "symmetry": "Ag", "relative_intensity": null, "raman_active": true, "kinetic_energy": "F 100%", "motion": "stretches Pt–F"}]}, "structure": {"cell": {"a": 4.884, "b": 4.945, "c": 5.307, "alpha": 92.22, "beta": 114.72, "gamma": 119.22}, "sites": [["Cu", "1a", 0, 0, 0], ["Pt", "1g", 0, 0.5, 0.5], ["F", "2i", 0.1501, 0.9017, 0.7515], ["F", "2i", 0.1541, 0.7447, 0.2542], ["F", "2i", 0.4832, 0.5944, 0.7445]], "relaxed_in": "r²SCAN", "starting_structure": "a calculated one from the Alexandria database"}, "ground_state": {"method": "r²SCAN", "program": "dft", "energy_above_hull_meV_per_atom": 0, "magnetic_order": "ferromagnetic", "kind_of_order_is_decided_in_this_method": false}, "notes_on_the_results": {"notes": ["The second strongest line, at 565 cm⁻¹, is 91% as strong as the strongest, so a small error could make them change places.", "The Born charges, as means over directions and each element's atoms, are 2.56 for Cu, 3.13 for Pt and −0.95 for F. A line's dipole needn't follow from the mean Born charges, since their principal values run from −2.12 to −0.34 for F.", "The remaining notes are on the crystal's structure and ground state.", "The crystal's relaxation began in space group R-3 with 8 atoms in the primitive cell, and didn't keep that symmetry.", "The magnetic order is undecided, since the lowest states are too close to rank with confidence.", "Without a U, the gap in r²SCAN of a compound with moments on an open d shell can be several times too narrow."]}, "run_times": {"this_property": ["r²SCAN finite-difference Γ-point phonons with their ground state (8 atoms, 448 k-points, spin-polarised): 8.1 min on 16 vCPUs (Intel Xeon).", "r²SCAN single point with Berry-phase polarisation, 25 runs (8 atoms, 448 k-points, spin-polarised): 15 to 51 s each on 16 vCPUs (Intel Xeon), summing to 10 min.", "HSE06 single point (8 atoms, 100 k-points, spin-polarised): 56 s on 16 vCPUs (Intel Xeon).", "HSE06 DFPT permittivity and Born charges with their ground state (8 atoms, 100 k-points, further k-points of its own for the field's response, spin-polarised): 9.4 min on 16 vCPUs (Intel Xeon).", "Together these used 7.7 vCPU-hours."]}}